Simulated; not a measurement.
{"formula": "YCrO4", "space_group": "I4_1/amd", "property": "relaxed structure and ground state", "method": {"name": "r²SCAN", "program": "VASP 6.6.1", "in_general": "The crystal is relaxed with density functional theory in VASP, a plane-wave PAW code, using r²SCAN, a meta-GGA functional, with spin. DFT starts from a learned potential's guess (PET-MAD or PET-OMat) where that lies near the starting structure, and from the starting structure too where the guess goes far. A few collinear magnetic orders are tried wherever a moment survives, and the relaxation keeps the starting symmetry unless such an order lowers it. All this is at 0 K, for perfectly ordered crystals, without zero-point energy, spin–orbit coupling, a Hubbard U or long-range dispersion forces. VASP gives the energies, forces and stresses, and our own optimiser moves the atoms and the cell, with the stress corrected for the finite cutoff.", "caveats": ["The ground state's runs didn't search the filling of the open d or f shell, so a state of lower energy, perhaps with a gap, may have been missed."]}, "caution": "Some of these results are doubtful; see the notes after them.", "structure": {"origin_choice": 2, "cell": {"a": 7.115, "c": 6.245}, "sites": [["Y", "4a", 0, 0.75, 0.125], ["Cr", "4b", 0, 0.25, 0.375], ["O", "16h", 0, 0.0664, 0.2026]], "relaxed_in": "r²SCAN", "starting_structure": "a measured one from the Crystallography Open Database", "before_relaxation": {"space_group": "I4_1/amd", "origin_choice": 2, "cell": {"a": 7.112, "c": 6.251}, "sites": [["Y", "4a", 0, 0.75, 0.125], ["Cr", "4b", 0, 0.25, 0.375], ["O", "16h", 0, 0.068, 0.207]]}}, "values": {"volume_Å3_per_atom": 13.17, "density_g_per_cm3": 4.3, "formation_energy_eV_per_atom": -2.841, "cohesive_energy_eV_per_atom": 5.98, "band_gap_eV": 0.0, "magnetic_order": "ferromagnetic", "net_spin_moment_μB_per_formula_unit": 1.0, "largest_atomic_spin_moment_μB": 0.81}, "measured": ["Measured at an unlisted temperature: a = 7.112 Å and c = 6.251 Å (Comptes Rendus Hebdomadaires des Seances de l'Academie des Sciences 259, 411, 1964; COD 1008143). The relaxed volume is the same. In the measured cell, the relaxed fractional coordinates put every atom within 0.03 Å of its measured place."], "notes_on_the_results": {"notes": ["Relaxed YCrO₄: space group I4_1/amd, 12 atoms in the primitive cell, 13.17 Å³ per atom, 4.30 g/cm³", "Neighbours: Y has 8 O (4 at 2.30 and 4 at 2.43 Å) [distorted YO₈ triangular dodecahedron]. Cr has 4 O at 1.69 Å [CrO₄ tetrahedron, angles 101 to 114°]. O has 1 Cr at 1.69 Å and 2 Y at 2.30 and 2.43 Å. The shortest Y–Cr distance is 3.12 Å, Y–Y 3.89 Å and Cr–Cr 3.89 Å.", "Formation energy: −2.841 eV per atom, from hcp Y (space group P6_3/mmc, ferromagnetic in r²SCAN, unlike the real metal; the moments lower it by about 40 meV per atom), antiferromagnetic bcc Cr (space group Im-3m) and O₂ molecules.", "Magnetism: ferromagnetic, with a net moment of 1.00 μB per formula unit (μ₀M = 0.147 T). The moments within atomic spheres, whose radii are about 0.4 of each atom's shortest bond and so grow with it, are Cr 0.81 μB.", "No state is clearly lower than this one, of those found from 18 collinear starts. On the structure relaxed from parallel spins, rougher runs with fewer k-points give the states these energies in meV per Cr, by the share of Cr–Cr pairs that are opposed: parallel, 0; 1/4 at 3.89 Å, 3/4 at 5.88 Å and half at 7.12 Å, +13.4; 1/4 at 3.89 Å, 1/4 at 5.88 Å and half at 7.12 Å, +15.9; half at 3.89 Å, half at 5.88 Å and all at 7.12 Å, +16.3; all at 3.89 Å, all at 5.88 Å and none at 7.12 Å, +29. The list leaves out further states, from +26 up.", "The Cr ions lie on a symmetry axis with their d level partly filled. Uniform strains that split it led to no clearly lower state, but no run started from a Jahn–Teller distortion that alternates from ion to ion. So r²SCAN could have missed a gap that needs such a distortion, or an order of the orbitals or charges.", "Band gap (r²SCAN): none, so it is a metal. The density of states at the Fermi level, averaged over about 0.1 eV, is 0.51 per eV per atom. Its spin polarisation is 100%, in favour of the majority spin. It is a half-metal: the minority spin has a gap of 3.14 eV, with the Fermi level 2.50 eV above the gap's lower edge."]}, "run_times": {"this_calculation": ["VASP, r²SCAN single point, 16 runs (light settings): from 2.8 min (12 atoms, 5×5×5 k-mesh) to 21 min (24 atoms, 48 k-points, spin-polarised) on 4 vCPUs, summing to 2.1 h.", "VASP, r²SCAN single point, 8 runs (spin-polarised): from 4.0 min (12 atoms, 7×7×7 k-mesh) to 39 min (48 atoms, 32 k-points, light settings) on 16 vCPUs, summing to 2.2 h.", "The learned potential PET-OMat, finite-difference Hessian to precondition DFT's relaxation, 3 runs (12 atoms): 6 to 7 s each on 4 vCPUs, summing to 20 s.", "VASP, r²SCAN relaxation, 3 runs (12 atoms, spin-polarised): from 5.2 min (288 k-points, 1 step) to 13 min (5×5×5 k-mesh, 4 steps) on 16 vCPUs, summing to 25 min.", "VASP, r²SCAN single point with band energies (12 atoms, 7×7×7 k-mesh, bands at 104 k-points, spin-polarised): 11 min on 16 vCPUs (Intel Xeon).", "Together these used 53 vCPU-hours."]}}